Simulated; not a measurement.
{"formula": "Sr2N2F", "space_group": "C2/c", "property": "orbital make-up of the electronic states", "method": {"name": "r²SCAN, with Löwdin's projections of the states", "program": "our DFT code", "known_error": "In our tests on 61 crystals, our DFT code and VASP agreed within 0.05 eV on a centre and 1 point on a share nine times in ten, but another choice of orbitals often changes a share by 10 to 60% of itself, and typically moves a centre by 0.1 eV, or by 0.3 for an early metal's d and 0.7 for a metal's p."}, "notes": ["Our DFT code projects the states on free atoms' orbitals, made orthogonal by Löwdin's method, and our own script averages over energy, so counts and shares are approximate.", "A shell's centre is the mean energy of the middle 80% of its filled states, over all its element's atoms, and its marks are the means around their 10% and 90% points. Its count includes its share of the bonds, so a formally empty shell has one too.", "What a shell has below the lowest energy that is counted, as in the 2s bands of N, O and F, is left out, so its count can be short.", "Energies are from the Fermi level, and states are counted down to −12 eV. A shell may have gaps between its marks, so its centre is a mean and needn't be a level. Weight in a distant band can pull a mark far out, and the centre too.", "Densities of states are of both spins, and are converged to about 5%, except beside narrow peaks and in dips. Those at the Fermi level are averaged over about 0.1 eV, so beside a steep edge they take in its tail.", "The rest of the states lies in shells that aren't named, such as most elements' outer s, or in no orbital, as between the atoms. Most metals' empty p shells aren't projected on, so their neighbours' counts and shares take in part of that weight.", "The empty d shell of Sr is projected on for the shares, and not for the counts.", "The d shell of Sr is wide enough to take in part of the neighbours' states, so its weight at the Fermi level can be too high."], "caution": "The crystal's structure or ground state is in some doubt; see the notes after the results.", "values": {"filled_shells": {"N 2p": {"electrons_per_atom": 4.0, "centre_eV": -4.53, "lower_mark_eV": -7.4, "upper_mark_eV": -0.5}, "F 2p": {"electrons_per_atom": 5.8, "centre_eV": -7.04, "lower_mark_eV": -7.3, "upper_mark_eV": -6.7}}, "states_at_the_fermi_level_per_eV_per_atom": 0.11, "mean_states_per_eV_per_atom_in_ranges_from_the_fermi_level": {"−1.5 to 0 eV": 0.38, "−0.3 to 0 eV": 0.23, "0 to 0.3 eV": 0.18, "0 to 1.5 eV": 0.18}, "shares_at_the_fermi_level_percent": {"N 2p": 71, "Sr 4d": 25, "F 2p": 1, "the rest": 4}, "states_at_the_fermi_level_per_eV_per_atom_of_its_element": {"Sr 4d": 0.066, "N 2p": 0.19, "F 2p": 0.003}}, "structure": {"cell": {"a": 13.336, "b": 4.326, "c": 6.515, "beta": 107.26}, "sites": [["Sr", "8f", 0.1382, 0.1759, 0.1104], ["N", "8f", 0.2212, 0.3675, 0.5162], ["F", "4e", 0, 0.9206, 0.25]], "relaxed_in": "r²SCAN", "starting_structure": "a calculated one from the Alexandria database"}, "ground_state": {"method": "r²SCAN", "program": "our DFT code", "energy_above_hull_meV_per_atom": 76, "magnetic_order": "antiferromagnetic"}, "notes_on_the_results": {"notes": ["Within 1.5 eV of the Fermi level the density of states, per eV and atom and averaged over about 0.1 eV, is highest (0.76) at −0.70 eV. It stays above half of that from −0.83 to −0.23 eV. Within 1.5 eV of the Fermi level it is lowest (0.037) at +1.00 eV.", "The remaining notes are on the crystal's structure and ground state.", "DFT often gives a metal weak moments that the real one lacks, so this one's may not be real.", "The ground state's bands, in r²SCAN, touch or overlap only slightly, and that functional can close a real gap."]}, "run_times": {"this_property": ["Our DFT code, r²SCAN single point with density of states, 2 runs (10 atoms, 486 k-points, 2,816-point k-mesh for the density of states, spin-polarised): 3.3 to 3.4 min each on 16 vCPUs (AMD EPYC).", "Of these, the runs added for the analysis of the shells (methods run: r²SCAN) used 53 vCPU-minutes.", "Of these, the runs added for the analysis of the Fermi level (methods run: r²SCAN) used 55 vCPU-minutes.", "A calculation may also rest on runs that weren't added for it."]}}